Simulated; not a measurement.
{"formula": "Ag2MgSnTe4", "space_group": "I-4", "property": "Seebeck coefficient against doping and temperature", "of": {"carriers": "electrons"}, "method": {"name": "Boltzmann equation at a constant relaxation time, on r²SCAN's bands with spin–orbit coupling and without rVV10", "program": "The DFT code and BoltzTraP2 26.3.1", "known_error": "In our tests on 18 doped crystals with gaps under 1 eV in r²SCAN, it missed 76 measured coefficients by 24 μV/K in the median, and nine in ten by under 100."}, "notes": ["BoltzTraP2 interpolated the bands from 197 k-points that symmetry leaves distinct, and misses further points near the edges by about 1 meV.", "The undoped values hang on the gap, and the coefficient above all on the assumption that electrons and holes have the same relaxation time. At 300 K they hold only for a perfect crystal, since a real one's defects can outnumber so few carriers. At 300 K the coefficient can be tens of μV/K off, since the sums count no state over 18 kT from the Fermi level.", "Each mass is that of one parabolic band with as many electrons and the same conductivity or Seebeck coefficient. Those are of the electrons alone, and count the undoped crystal's own among them.", "The values without an axis are for grains of all orientations side by side.", "While one sign of carrier conducts, the coefficient depends on how the relaxation time changes with energy, and not on its length. The second set of values has scattering in proportion to the density of states, which in doped crystals missed measurements by more, nearly always falling short, and sometimes had the wrong sign.", "The highest power factor is sought among the dopings of 10¹⁷ to 10²¹ per cm³ that give the coefficient the carriers' own sign, and leave the Fermi level within 0.5 eV of the gap.", "Doping only moves the Fermi level in the static crystal's bands, which is crude at 10²¹ per cm³. Phonon drag and polarons are left out, and whether the crystal can be so doped or so heated isn't calculated.", "The remaining notes are on the crystal's structure and ground state.", "r²SCAN+rVV10 puts Cu's and Ag's filled d levels too high, so such a compound's gap is typically 0.6 to 1.1 eV too narrow, and can close.", "With spin–orbit coupling a gap in r²SCAN+rVV10 is usually too narrow, so it needn't be nearer the real one than the gap without."], "caution": "Some of these results are doubtful; see the notes after them.", "structure": {"cell": {"a": 6.453, "c": 12.691}, "sites": [["Ag", "2a", 0, 0, 0], ["Ag", "2c", 0, 0.5, 0.25], ["Mg", "2b", 0, 0, 0.5], ["Sn", "2d", 0, 0.5, 0.75], ["Te", "8g", 0.2481, 0.2499, 0.8759]], "relaxed_in": "r²SCAN+rVV10", "starting_structure": "a calculated one from the Alexandria database"}, "values": {"net_doping_per_cm3": [1e+18, 1e+19, 1e+20, 1e+21], "seebeck_coefficient_microvolt_per_K": {"300 K": [-292, -170, -74, -28], "600 K": [-454, -286, -139, -53], "900 K": [-188, -335, -194, -73]}, "seebeck_coefficient_with_scattering_by_density_of_states_microvolt_per_K": {"300 K": [-157, -11, -17, 20], "600 K": [-299, -122, -25, 33], "900 K": [-253, -200, -58, 28]}, "seebeck_coefficient_by_axis_microvolt_per_K": {"a": {"300 K": [-295, -173, -78, -33], "600 K": [-462, -293, -147, -62], "900 K": [-218, -349, -205, -83]}, "c": {"300 K": [-286, -163, -66, 1], "600 K": [-435, -270, -117, -8], "900 K": [-117, -300, -161, -23]}}, "conductivity_over_relaxation_time_1e18_per_ohm_m_s": {"300 K": [0.17, 1.3, 8.3, 33], "600 K": [0.1, 0.94, 7.1, 31], "900 K": [0.27, 0.72, 5.6, 28]}, "conductivity_over_relaxation_time_by_axis_1e18_per_ohm_m_s": {"a": {"300 K": [0.17, 1.3, 8.9, 43], "600 K": [0.11, 0.99, 7.7, 40], "900 K": [0.28, 0.79, 6.3, 36]}, "c": {"300 K": [0.17, 1.2, 7.3, 15], "600 K": [0.096, 0.85, 5.9, 15], "900 K": [0.23, 0.59, 4.3, 14]}}, "undoped_seebeck_coefficient_microvolt_per_K": {"300 K": -509, "600 K": -216, "900 K": -109}, "undoped_seebeck_coefficient_with_scattering_by_density_of_states_microvolt_per_K": {"300 K": -808, "600 K": -389, "900 K": -243}, "undoped_seebeck_coefficient_by_axis_microvolt_per_K": {"a": {"300 K": -550, "600 K": -240, "900 K": -141}, "c": {"300 K": -434, "600 K": -164, "900 K": -32}}, "undoped_conductivity_over_relaxation_time_1e18_per_ohm_m_s": {"300 K": 5.2e-05, "600 K": 0.023, "900 K": 0.25}, "undoped_conductivity_over_relaxation_time_by_axis_1e18_per_ohm_m_s": {"a": {"300 K": 5.1e-05, "600 K": 0.024, "900 K": 0.26}, "c": {"300 K": 5.4e-05, "600 K": 0.022, "900 K": 0.22}}, "undoped_carriers_of_each_sign_per_cm3": {"300 K": 220000000000000.0, "600 K": 1.6e+17, "900 K": 2.3e+18}, "fermi_level_above_the_conduction_band_bottom_eV": {"300 K": [0.0, 0.07, 0.19, 0.43], "600 K": [-0.12, 0.01, 0.16, 0.41], "900 K": [-0.19, -0.09, 0.11, 0.38]}, "conductivity_mass_in_electron_masses": {"300 K": [0.16, 0.22, 0.34, 0.84], "600 K": [0.28, 0.3, 0.4, 0.9], "900 K": [0.41, 0.42, 0.5, 1.0]}, "seebeck_mass_in_electron_masses": {"300 K": [0.21, 0.34, 0.55, 0.93], "600 K": [0.42, 0.46, 0.59, 0.9], "900 K": [0.57, 0.58, 0.65, 0.84]}, "highest_power_factor_over_relaxation_time_1e10_W_per_m_K2_s": {"300 K": 5.0, "600 K": 14, "900 K": 22}, "doping_at_that_power_factor_per_cm3": {"300 K": 4e+19, "600 K": 1e+20, "900 K": 2e+20}, "seebeck_coefficient_at_that_power_factor_microvolt_per_K": {"300 K": -106, "600 K": -134, "900 K": -151}, "gap_of_these_bands_eV": 0.5}, "ground_state": {"method": "r²SCAN+rVV10", "program": "dft", "energy_above_hull_meV_per_atom": 35, "magnetic_order": "none"}, "notes_on_the_results": {"notes": ["The undoped crystal's own electrons and holes change the coefficient by 10 μV/K or more up to 10¹⁸ per cm³ at 600 K and up to 10¹⁹ at 900 K, and the second set's often at heavier doping and lower temperature too. Those values hang on the gap, and on giving electrons and holes the same relaxation time. r²SCAN usually makes a gap too narrow. HSE06 gives these bands a gap of 0.89 eV.", "The bands have a gap of 0.50 eV, against a gap of 0.67 eV without spin–orbit coupling.", "Within 0.3 eV of their bottom, the conduction bands have minima at Γ (one valley) and at the zone-boundary point k = (0.5, 0.5, 0) (2 valleys, 0.08 eV higher). Here k is in the reciprocal axes of the conventional cell. Valleys with a barrier of under 15 meV between them count as one."]}, "run_times": {"this_property": ["r²SCAN single point, 2 runs (8 atoms): 8 s (32 k-points) and 17 s (128 k-points) on 4 vCPUs (AMD EPYC).", "r²SCAN single point with band energies, 2 runs (8 atoms, 5×5×5 k-mesh): 13 s (bands at 3 k-points) and 34 s (bands at 80 k-points) on 4 vCPUs (AMD EPYC).", "r²SCAN+SOC single point with band energies, 4 runs (8 atoms, 75 k-points): from 19 s (bands at 23 k-points) to 45 s (bands at 100 k-points) on 16 vCPUs (AMD EPYC), summing to 2.1 min.", "BoltzTraP2, band interpolation and Boltzmann transport (8 atoms, 10 bands, 197 irreducible k-points): 8 s on 4 vCPUs (AMD EPYC).", "BoltzTraP2, band interpolation and search for valleys (8 atoms, 10 bands, 197 irreducible k-points): 7 s on 4 vCPUs (AMD EPYC).", "Together these used 39 vCPU-minutes."]}}